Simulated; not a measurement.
{"formula": "AuSc4TeSe2", "space_group": "P2/m", "property": "optical response and colour of a metal", "method": {"name": "r²SCAN", "program": "dft", "known_error": "In our tests on 21 metals, its reflectance near 633 nm missed the measured one by 4 percentage points in the median, but by 19 to 28 in copper, TiN and AuAl₂, and in an earlier test by 38 in VN."}, "notes": ["The spectrum is that of independent particles, without local fields or spin–orbit coupling. The free electrons' damping isn't calculated, but taken as 0.1 eV. The transitions between bands are smeared by 0.1 eV, and their lifetimes, which would smooth peaks and dips, are left out.", "A reflectance is a flat surface's at normal incidence, and the colour is that of its mirror reflection in daylight. They and ε are means over polarisations. The film is free-standing and has that mean ε, and the sunlight is AM1.5G. The sphere is far smaller than the wavelength, and a value for a range is a mean over photon energy. The dip is the lowest clear local minimum from 390 to 750 nm, and its place is only rough.", "The lowest plasmon is taken as the first energy at which ε₁ rises through zero with an ε₂ under 2, or under 5 if that zero is sharp. The strongest peak of energy loss can lie far higher. Over 8 eV ε₁ often grazes zero, so the plasmon can be many eV wide, and another zero could have counted. Its energy hasn't been tested against measurement."], "structure": {"cell": {"a": 6.827, "b": 3.855, "c": 7.035, "beta": 108.05}, "sites": [["Au", "1a", 0, 0, 0], ["Sc", "2m", 0.2282, 0, 0.7342], ["Sc", "2n", 0.2382, 0.5, 0.2534], ["Te", "1e", 0.5, 0.5, 0], ["Se", "1f", 0, 0.5, 0.5], ["Se", "1g", 0.5, 0, 0.5]], "relaxed_in": "r²SCAN", "starting_structure": "a calculated one from the Alexandria database"}, "values": {"unscreened_plasma_energy_of_free_electrons_eV": 2.88, "least_unscreened_plasma_energy_over_polarisations_eV": 2.3, "polarisation_of_plasmon_and_onset": "in the direction in which the crystal conducts best", "lowest_plasmon_eV": 15.99, "interband_onset_eV": null, "reflectance_percent": {"450 nm": 25, "550 nm": 42, "633 nm": 45, "650 nm": 45}, "permittivity_at_633_nm": {"ε1": -0.55, "ε2": 11}, "dip_in_reflectance": {"wavelength_nm": 410, "reflectance_percent": 22}, "interband_ε2": {"0.5 eV": 39, "0.75 eV": 34, "1 eV": 24, "1.25 eV": 18, "1.5 eV": 13, "2 eV": 10, "3 eV": 4.4, "5 eV": 8.4}, "plasmonic_quality_−ε1/ε2_at_633_nm": 0.05, "colour_CIELAB": {"L*": 70, "a*": -4, "b*": 21, "C*": 21}, "sunlight_absorbed_by_an_opaque_piece_percent": 53, "daylight_through_a_10_nm_film_percent": 46, "width_of_hyperbolic_range_eV": 0.0, "absorption_of_a_small_sphere_in_water_um2_per_um3": {"400 to 700 nm": 25, "700 to 1350 nm": 9.3}, "mean_interband_ε2_from_800_to_2500_nm": 25}, "ground_state": {"method": "r²SCAN", "program": "dft", "energy_above_hull_meV_per_atom": 80, "magnetic_order": "none"}, "notes_on_the_results": {"notes": ["The free electrons' plasma energy is 2.88 eV (3.2 along b, 3.1 perpendicular to the bc plane and 2.3 along c). The plasmon is given for light polarised in the direction in which the crystal conducts best. That polarisation's ε₁ first rises through zero at 2.50 eV, but with an ε₂ of 5.5 that is too damped to count as a plasmon. The lowest zero that is sharp, or has little loss, is the plasmon at 15.99 eV.", "Up to 8 eV, the mean ε₂ of the transitions between bands has a local peak of 10 at 4.7 eV. For light polarised in the direction in which the crystal conducts best, the ε₂ of the transitions between bands is already over 1 at 0.3 eV, the lowest energy that is looked at, so no onset is given. A clear window, in which it stays under 1 just above the plasmon, is looked for only where the plasmon lies under 5 eV.", "At 633 nm, by axis, ε is −1.3 + 9.2i along b, −0.88 + 11i nearly perpendicular to the ab plane and 0.55 + 11i at 3° from a. Depending on the polarisation, the reflectance runs from 43 to 46%, a contrast of 3 points.", "Between 0.5 and 5 eV, a small sphere of it in water absorbs with its most prominent peak at 2.51 eV, where its cross-section for each volume is 35 μm² per μm³ and ε is −0.87 + 6.1i for the polarisation that absorbs most. By 5 eV that cross-section has risen further, to 45. The sphere's plasmon needs ε₁ near −3.5 and a small ε₂.", "From 6.71 eV to 7.59 eV, ε₁ is negative for one polarisation and positive for another, and that is the widest of several such stretches. But to count as hyperbolic it has to be larger in size than ε₂ in both, and no such range is 0.05 eV wide. Within that stretch it comes nearest at 7.28 eV, where ε is −1.3 + 5.4i along a and 0.73 + 6.1i perpendicular to the ab plane."]}, "run_times": {"this_property": ["r²SCAN single point with independent-particle optics (8 atoms, 336 k-points, 168-point k-mesh for the optics, 128 bands, k·p interpolation between the k-points): 82 s on 4 vCPUs (AMD EPYC)."]}}